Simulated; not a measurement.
{"formula": "Y2Ti2O7", "space_group": "Fd-3m", "property": "the optical frequencies, with the atoms that move in each", "method": {"name": "lattice dynamics at Γ, starting from the crystal as relaxed in HSE06+D3", "program": "our DFT code", "run_in": "HSE06+D3", "as_run": ["Our DFT code calculated the vibrations at Γ by perturbation theory in HSE06+D3, for the relaxed crystal. The force constants come from a coarser k-mesh than usual, and are corrected by the change that r²SCAN shows between the two."], "in_general": "The harmonic frequencies at the zone centre of the primitive cell are calculated in the ground state's own method and magnetic order, for a metal or an insulator. They leave out the longitudinal shift, anharmonicity and the rest of the zone, so they can't show that a crystal is stable. Against 15 or more crystals' measurements, r²SCAN's and HSE06's highest frequency was typically 2 or 3% off, more if soft. Our DFT code gives the force constants, or VASP the forces on displaced atoms, from which our own scripts take them. The scripts impose the crystal's symmetry and the acoustic sum rule, and find the modes."}, "notes": ["Our DFT code calculated the vibrations at Γ by perturbation theory in HSE06+D3, for the relaxed crystal. The force constants come from a coarser k-mesh than usual, and are corrected by the change that r²SCAN shows between the two."], "structure": {"origin_choice": 2, "cell": {"a": 9.993}, "sites": [["Y", "16c", 0, 0, 0], ["Ti", "16d", 0.5, 0.5, 0.5], ["O", "8a", 0.125, 0.125, 0.125], ["O", "48f", 0.4201, 0.125, 0.125]], "relaxed_in": "HSE06+D3", "starting_structure": "a measured one from the Crystallography Open Database"}, "values": {"lowest_optical_vibration_at_Γ_in_cm⁻¹": 55, "highest_vibration_at_Γ_without_the_longitudinal_shift_in_cm⁻¹": 822}, "notes_on_the_results": {"notes": ["Optical vibrations at Γ in cm⁻¹, each with the element that has the largest share of its kinetic energy: 55 (×3, 94% Y), 93 (×3, 94% Ti), 97 (×3, 72% Ti), 108 (×2, 93% Y), 150 (×3, 61% Y), 192 (×2, 80% O), 202 (×3, 59% O), 264 (×3, 83% O), 274 (×3, 100% O), 309 (×3, 100% O), 316 (45% O), 321 (×3, 100% O), 340 (×2, 100% O), 388 (×3, 58% Ti), 415 (45% Y), 437 (49% Ti), 461 (×3, 100% O), 466 (×3, 85% O), 508 (×2, 73% Ti), 532 (100% O), 567 (×3, 70% O), 571 (×3, 100% O), 594 (×3, 100% O), 608 (×3, 100% O), 822 (×3, 100% O). In a polar crystal these are the transverse frequencies.", "Each element's frequency in cm⁻¹, if one of its atoms moved in every primitive cell, all in step, with the other atoms held, as a root mean square over sites and directions: Y 195, Ti 313 and O 466. The root mean square of all the frequencies at Γ, with the three acoustic ones as zero, is 404 cm⁻¹."]}, "run_times": {"this_calculation": ["Our DFT code, HSE06+D3 DFPT Γ-point phonons with their ground state (22 atoms, 16 k-points): 7.7 min on 16 vCPUs (AMD EPYC).", "Our DFT code, r²SCAN DFPT Γ-point phonons with their ground state, 2 runs (22 atoms): 44 s (16 k-points) and 2.7 min (4×4×4 k-mesh) on 16 vCPUs (AMD EPYC).", "Together these used 3.0 vCPU-hours."]}}